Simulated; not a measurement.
{"material": "LaScO₃/CaZrO₃ on LaSc₀.₂₅In₀.₇₅O₃(001)", "family": "junctions of perovskite oxides", "design": {"substrate": "LaSc0.25In0.75O3", "face": "001", "first": "LaScO3", "second": "CaZrO3"}, "junction": "LaScO₃/CaZrO₃ on LaSc₀.₂₅In₀.₇₅O₃(001)", "structure": "perovskite", "substrate": "LaSc₀.₂₅In₀.₇₅O₃", "face": "(001)", "method": {"program": "dft", "version": "0.2.0 for most permittivities and relaxations of superlattices", "settings": "PAW at 520 eV. Each layer is relaxed in r²SCAN as a strained bulk crystal. Its band edges are those of a dielectric-dependent hybrid, which is PBE0 with its share of exact exchange set once to the inverse of the layer's electronic permittivity in r²SCAN. r²SCAN adds the shifts from a finer k-mesh and from spin–orbit coupling. The potentials at the atoms of an r²SCAN superlattice line up the two layers, whose middles are held while the interfaces relax, and the barriers are the mean of its two interfaces'."}, "check_against_measurements": {"summary": "The barrier for holes was compared with five measured junctions (Schafranek et al., 2011; Treske et al., 2015; Baniecki et al., 2017; Kim et al., 2019; Hoffmann et al., 2026), which are too few for a verdict. Two of the five are photoemission values that their authors think 0.3 and 0.4 eV too small, and two more junctions were left out since laboratories disagree. Its mean error was 0.58 eV in a value, more than the measured values' mean size of 0.34 eV, and 0.43 eV in a change between two junctions, which beats predicting no change (0.73 eV) only through one of the five. Two barriers calculated as 1.1 eV were measured as 0.16 and 0.30 eV, and one calculated as −0.54 eV as 0.15 eV. HSE06, which hadn't been chosen beforehand, did better on the same five, with 0.37 eV in a value and 0.16 eV in a change. The barrier for electrons did worse than predicting no change, with a mean error of 1.2 eV on six junctions, whose values were derived from valence offsets and gaps, or from tunnelling fits that their authors call underestimates (Kim et al., 2017 and 2019; Cho et al., 2021). Alloys and the gaps are unchecked.", "properties": {"barrier for holes": {"bar": "missed, with too few cases, an error in a change of 0.43 eV, against a bar of 0.35 and 0.73 for predicting no change, and an error in a value of 0.58 eV, against a bar of 0.17", "least_change_taken_as_resolved": "0.75 eV"}}, "failed": {"barrier for electrons": "an error in a change of 0.83 eV, against a bar of 0.13 and 0.27 for predicting no change"}}, "warnings": "An alloy is one small ordered cell, the interfaces are undoped, and the atoms don't vibrate. Whether a layer could be grown, or would relax its strain, separate or take another structure, is untested. Each bulk layer keeps a centre of inversion, so a ferroelectric is calculated unpolarised. The superlattice's free planes can polarise. In five junctions with a titanate, barring their moves in the plane changed the r²SCAN line-up by up to 0.05 eV. Relaxed in the DFT code's r²SCAN, eleven alloys' lattice constants lay from 0.1% below to 0.8% above the interpolated ones, so an alloy's strains can be out by that much. Two B cations in equal amounts are in rock-salt order, whose gap may be far from a random alloy's. The layers share an AO plane at one interface and a BO₂ plane at the other, and the barriers are the mean of the two. Those planes leave no charge even where the cations' valences differ, so any electron gas is left out.", "definitions": "The barrier for electrons is the second layer's conduction edge less the first's, and that for holes is the first's valence edge less the second's. Of the four methods, the last is the result, and the only one that the check against measurements speaks of. The substrate only sets the lattice in the plane. Strain is positive under tension, against a lattice that in an alloy is interpolated linearly between calculated ones.", "barriers_from_the_first_layer_into_the_second_eV": {"r²SCAN": {"electrons": -0.358, "holes": 0.316}, "HSE06": {"electrons": -0.673, "holes": 0.359}, "dielectric-dependent hybrid": {"electrons": -0.573, "holes": 0.46}, "that hybrid with spin–orbit coupling": {"electrons": -0.585, "holes": 0.476}}, "calculated_alignment": "staggered (type II)", "layers": [{"material": "LaScO₃", "is_an_ordered_model_of_an_alloy": false, "strains_along_the_cell_vectors_in_the_plane_percent": [1.38, 1.38], "principal_strains_in_the_plane_percent": [1.38, 1.38], "strain_along_the_growth_percent": -1.19, "mean_bonds_A": {"Sc–O": 2.118}, "mean_B_O_B_angles_degrees": {"in the plane": 149.7, "across the plane": 145.8}, "electronic_permittivity_r2scan": 4.63, "share_of_exact_exchange": 0.216, "orbitals_of_the_edges_r2scan": {"valence": {"O 2p": 0.976, "La 5p": 0.006, "La 5d": 0.01}, "conduction": {"O 2p": 0.02, "Sc 3d": 0.629, "La 5d": 0.095, "La 4f": 0.255}}, "gap_eV": {"r²SCAN": 4.376, "HSE06": 5.706, "dielectric-dependent hybrid": 6.104, "that hybrid with spin–orbit coupling": 6.09}, "structure_before_relaxing_A": {"symbols": ["O", "O", "O", "O", "O", "O", "O", "O", "O", "O", "O", "O", "Sc", "Sc", "Sc", "Sc", "La", "La", "La", "La"], "cell": [[5.812, 0.0, 0.0], [0.0, 5.812, 0.0], [0.0, 0.0, 8.040702]], "positions": [[1.3077, 1.5983, -0.201035], [4.2137, 1.3077, 0.201035], [1.5983, 4.5043, -0.201035], [4.5043, 4.2137, 0.201035], [0.290575, 0.0, 2.010176], [2.615425, 2.906, 2.010176], [1.3077, 1.5983, 4.221386], [4.2137, 1.3077, 3.819317], [1.5983, 4.5043, 4.221386], [4.5043, 4.2137, 3.819317], [-0.290575, 0.0, 6.030527], [3.196575, 2.906, 6.030527], [0.0, 0.0, 0.0], [2.906, 2.906, 0.0], [0.0, 0.0, 4.020351], [2.906, 2.906, 4.020351], [2.906, 0.0, 2.010176], [0.0, 2.906, 2.010176], [2.906, 0.0, 6.030527], [0.0, 2.906, 6.030527]]}, "structure_after_relaxing_A": {"symbols": ["O", "O", "O", "O", "O", "O", "O", "O", "O", "O", "O", "O", "Sc", "Sc", "Sc", "Sc", "La", "La", "La", "La"], "cell": [[5.812, 0.0, 0.0], [0.0, 5.812, 0.0], [0.0, 0.0, 8.010681]], "positions": [[1.198196, 1.717703, 7.592056], [4.104196, 1.188297, 0.418624], [1.707804, 4.623703, 7.592056], [4.613804, 4.094297, 0.418624], [0.584795, 0.195125, 2.00267], [2.321205, 3.101125, 2.00267], [1.198196, 1.717703, 4.423965], [4.104196, 1.188297, 3.586716], [1.707804, 4.623703, 4.423965], [4.613804, 4.094297, 3.586716], [5.227205, -0.195125, 6.00801], [3.490795, 2.710875, 6.00801], [0.0, -0.0, -0.0], [2.906, 2.906, -0.0], [0.0, -0.0, 4.00534], [2.906, 2.906, 4.00534], [2.954974, -0.242173, 2.00267], [-0.048974, 2.663827, 2.00267], [2.857026, 0.242173, 6.00801], [0.048974, 3.148173, 6.00801]]}}, {"material": "CaZrO₃", "is_an_ordered_model_of_an_alloy": false, "strains_along_the_cell_vectors_in_the_plane_percent": [2.49, 2.49], "principal_strains_in_the_plane_percent": [2.49, 2.49], "strain_along_the_growth_percent": -1.39, "mean_bonds_A": {"Zr–O": 2.119}, "mean_B_O_B_angles_degrees": {"in the plane": 148.6, "across the plane": 142.6}, "electronic_permittivity_r2scan": 4.27, "share_of_exact_exchange": 0.234, "orbitals_of_the_edges_r2scan": {"valence": {"O 2p": 0.991, "Zr 4p": 0.008}, "conduction": {"O 2p": 0.026, "Zr 4d": 0.974}}, "gap_eV": {"r²SCAN": 4.334, "HSE06": 5.393, "dielectric-dependent hybrid": 5.991, "that hybrid with spin–orbit coupling": 5.981}, "structure_before_relaxing_A": {"symbols": ["O", "O", "O", "O", "O", "O", "O", "O", "O", "O", "O", "O", "Zr", "Zr", "Zr", "Zr", "Ca", "Ca", "Ca", "Ca"], "cell": [[5.812, 0.0, 0.0], [0.0, 5.812, 0.0], [0.0, 0.0, 7.902687]], "positions": [[1.3077, 1.5983, -0.197567], [4.2137, 1.3077, 0.197567], [1.5983, 4.5043, -0.197567], [4.5043, 4.2137, 0.197567], [0.2906, 0.0, 1.975672], [2.6154, 2.906, 1.975672], [1.3077, 1.5983, 4.148911], [4.2137, 1.3077, 3.753776], [1.5983, 4.5043, 4.148911], [4.5043, 4.2137, 3.753776], [-0.2906, 0.0, 5.927015], [3.1966, 2.906, 5.927015], [0.0, 0.0, 0.0], [2.906, 2.906, 0.0], [0.0, 0.0, 3.951344], [2.906, 2.906, 3.951344], [2.906, 0.0, 1.975672], [0.0, 2.906, 1.975672], [2.906, 0.0, 5.927015], [0.0, 2.906, 5.927015]]}, "structure_after_relaxing_A": {"symbols": ["O", "O", "O", "O", "O", "O", "O", "O", "O", "O", "O", "O", "Zr", "Zr", "Zr", "Zr", "Ca", "Ca", "Ca", "Ca"], "cell": [[5.812, 0.0, 0.0], [0.0, 5.812, 0.0], [0.0, 0.0, 7.908353]], "positions": [[1.185682, 1.722142, 7.471528], [4.091682, 1.183858, 0.436825], [1.720318, 4.628142, 7.471528], [4.626318, 4.089858, 0.436825], [0.625932, 0.237284, 1.977088], [2.280068, 3.143284, 1.977088], [1.185682, 1.722142, 4.391001], [4.091682, 1.183858, 3.517352], [1.720318, 4.628142, 4.391001], [4.626318, 4.089858, 3.517352], [5.186068, -0.237284, 5.931265], [3.531932, 2.668716, 5.931265], [-0.0, 0.0, 0.0], [2.906, 2.906, 0.0], [0.0, 0.0, 3.954176], [2.906, 2.906, 3.954176], [2.96584, -0.257938, 1.977088], [-0.05984, 2.648062, 1.977088], [2.84616, 0.257938, 5.931265], [0.05984, 3.163938, 5.931265]]}}], "superlattice": {"thicknesses_A": {"CaZrO₃": 21.7, "LaScO₃": 26.0}, "atoms_held": [1, 3, 6, 8, 11, 14, 17, 20, 23, 26, 29, 31, 34, 36, 39, 42, 45, 48, 51, 53, 56, 59, 63, 66, 70, 73, 76, 79, 82, 85, 89, 92, 95, 98, 102, 105, 108, 111, 115, 118], "structure_before_relaxing_A": {"symbols": ["O", "O", "O", "O", "O", "O", "O", "O", "O", "O", "O", "O", "O", "O", "O", "O", "O", "O", "O", "O", "O", "O", "O", "O", "O", "O", "O", "O", "O", "O", "O", "O", "O", "Zr", "Zr", "Zr", "Zr", "Zr", "Zr", "Zr", "Zr", "Zr", "Zr", "Zr", "Ca", "Ca", "Ca", "Ca", "Ca", "Ca", "Ca", "Ca", "Ca", "Ca", "Ca", "O", "O", "O", "O", "O", "O", "O", "O", "O", "O", "O", "O", "O", "O", "O", "O", "O", "O", "O", "O", "O", "O", "O", "O", "O", "O", "O", "O", "O", "O", "O", "O", "O", "O", "O", "O", "O", "O", "O", "Sc", "Sc", "Sc", "Sc", "Sc", "Sc", "Sc", "Sc", "Sc", "Sc", "Sc", "Sc", "Sc", "La", "La", "La", "La", "La", "La", "La", "La", "La", "La", "La", "La", "La"], "cell": [[5.812, 0.0, 0.0], [0.0, 5.812, 0.0], [0.0, 0.0, 47.782684]], "positions": [[1.185682, 1.722142, 47.345859], [1.185682, 1.722142, 7.471528], [1.185682, 1.722142, 15.379881], [4.091682, 1.183858, 8.345178], [4.091682, 1.183858, 16.253531], [1.720318, 4.628142, 47.345859], [1.720318, 4.628142, 7.471528], [1.720318, 4.628142, 15.379881], [4.626318, 4.089858, 8.345178], [4.626318, 4.089858, 16.253531], [0.625932, 0.237284, 1.977088], [0.625932, 0.237284, 9.885441], [0.625932, 0.237284, 17.793794], [2.280068, 3.143284, 1.977088], [2.280068, 3.143284, 9.885441], [2.280068, 3.143284, 17.793794], [1.185682, 1.722142, 4.391001], [1.185682, 1.722142, 12.299354], [1.185682, 1.722142, 20.207707], [4.091682, 1.183858, 3.517352], [4.091682, 1.183858, 11.425705], [4.091682, 1.183858, 19.334058], [1.720318, 4.628142, 4.391001], [1.720318, 4.628142, 12.299354], [1.720318, 4.628142, 20.207707], [4.626318, 4.089858, 3.517352], [4.626318, 4.089858, 11.425705], [4.626318, 4.089858, 19.334058], [5.186068, 5.574716, 5.931265], [5.186068, 5.574716, 13.839618], [3.531932, 2.668716, 5.931265], [3.531932, 2.668716, 13.839618], [3.531932, 2.668716, 21.747971], [0.0, 0.0, 0.0], [0.0, 0.0, 7.908353], [0.0, 0.0, 15.816706], [2.906, 2.906, 7.908353], [2.906, 2.906, 15.816706], [0.0, 0.0, 3.954176], [0.0, 0.0, 11.862529], [0.0, 0.0, 19.770882], [2.906, 2.906, 3.954176], [2.906, 2.906, 11.862529], [2.906, 2.906, 19.770882], [2.96584, 5.554062, 1.977088], [2.96584, 5.554062, 9.885441], [2.96584, 5.554062, 17.793794], [5.75216, 2.648062, 1.977088], [5.75216, 2.648062, 9.885441], [5.75216, 2.648062, 17.793794], [2.84616, 0.257938, 5.931265], [2.84616, 0.257938, 13.839618], [0.05984, 3.163938, 5.931265], [0.05984, 3.163938, 13.839618], [0.05984, 3.163938, 21.747971], [1.198196, 1.717703, 23.332016], [1.198196, 1.717703, 31.342697], [1.198196, 1.717703, 39.353378], [4.104196, 1.188297, 24.169265], [4.104196, 1.188297, 32.179946], [4.104196, 1.188297, 40.190627], [4.104196, 1.188297, 0.418624], [1.707804, 4.623703, 23.332016], [1.707804, 4.623703, 31.342697], [1.707804, 4.623703, 39.353378], [4.613804, 4.094297, 24.169265], [4.613804, 4.094297, 32.179946], [4.613804, 4.094297, 40.190627], [4.613804, 4.094297, 0.418624], [0.584795, 0.195125, 25.753311], [0.584795, 0.195125, 33.763992], [0.584795, 0.195125, 41.774673], [2.321205, 3.101125, 25.753311], [2.321205, 3.101125, 33.763992], [2.321205, 3.101125, 41.774673], [1.198196, 1.717703, 28.174606], [1.198196, 1.717703, 36.185287], [1.198196, 1.717703, 44.195968], [4.104196, 1.188297, 27.337357], [4.104196, 1.188297, 35.348038], [4.104196, 1.188297, 43.358719], [1.707804, 4.623703, 28.174606], [1.707804, 4.623703, 36.185287], [1.707804, 4.623703, 44.195968], [4.613804, 4.094297, 27.337357], [4.613804, 4.094297, 35.348038], [4.613804, 4.094297, 43.358719], [5.227205, 5.616875, 21.74797], [5.227205, 5.616875, 29.758651], [5.227205, 5.616875, 37.769332], [5.227205, 5.616875, 45.780013], [3.490795, 2.710875, 29.758651], [3.490795, 2.710875, 37.769332], [3.490795, 2.710875, 45.780013], [0.0, 0.0, 23.750641], [0.0, 0.0, 31.761322], [0.0, 0.0, 39.772003], [2.906, 2.906, 23.750641], [2.906, 2.906, 31.761322], [2.906, 2.906, 39.772003], [2.906, 2.906, 0.0], [0.0, 0.0, 27.755981], [0.0, 0.0, 35.766662], [0.0, 0.0, 43.777343], [2.906, 2.906, 27.755981], [2.906, 2.906, 35.766662], [2.906, 2.906, 43.777343], [2.954974, 5.569827, 25.753311], [2.954974, 5.569827, 33.763992], [2.954974, 5.569827, 41.774673], [5.763026, 2.663827, 25.753311], [5.763026, 2.663827, 33.763992], [5.763026, 2.663827, 41.774673], [2.857026, 0.242173, 21.74797], [2.857026, 0.242173, 29.758651], [2.857026, 0.242173, 37.769332], [2.857026, 0.242173, 45.780013], [0.048974, 3.148173, 29.758651], [0.048974, 3.148173, 37.769332], [0.048974, 3.148173, 45.780013]]}, "structure_after_relaxing_A": {"symbols": ["O", "O", "O", "O", "O", "O", "O", "O", "O", "O", "O", "O", "O", "O", "O", "O", "O", "O", "O", "O", "O", "O", "O", "O", "O", "O", "O", "O", "O", "O", "O", "O", "O", "Zr", "Zr", "Zr", "Zr", "Zr", "Zr", "Zr", "Zr", "Zr", "Zr", "Zr", "Ca", "Ca", "Ca", "Ca", "Ca", "Ca", "Ca", "Ca", "Ca", "Ca", "Ca", "O", "O", "O", "O", "O", "O", "O", "O", "O", "O", "O", "O", "O", "O", "O", "O", "O", "O", "O", "O", "O", "O", "O", "O", "O", "O", "O", "O", "O", "O", "O", "O", "O", "O", "O", "O", "O", "O", "O", "Sc", "Sc", "Sc", "Sc", "Sc", "Sc", "Sc", "Sc", "Sc", "Sc", "Sc", "Sc", "Sc", "La", "La", "La", "La", "La", "La", "La", "La", "La", "La", "La", "La", "La"], "cell": [[5.812, 0.0, 0.0], [0.0, 5.812, 0.0], [0.0, 0.0, 47.782684]], "positions": [[1.20872, 1.651117, 47.309206], [1.185682, 1.722142, 7.471528], [1.183582, 1.727835, 15.377034], [4.091682, 1.183858, 8.345178], [4.094898, 1.189736, 16.261145], [1.675517, 4.582035, 47.315151], [1.720318, 4.628142, 7.471528], [1.72411, 4.635249, 15.386098], [4.626318, 4.089858, 8.345178], [4.627371, 4.092867, 16.245761], [0.633104, 0.252266, 1.989875], [0.625932, 0.237284, 9.885441], [0.628976, 0.253699, 17.790336], [2.286344, 3.161707, 1.987644], [2.280068, 3.143284, 9.885441], [2.270123, 3.139422, 17.788452], [1.175823, 1.733505, 4.391223], [1.185682, 1.722142, 12.299354], [1.207536, 1.703154, 20.244456], [4.087564, 1.182904, 3.512151], [4.091682, 1.183858, 11.425705], [4.077809, 1.166524, 19.365599], [1.718114, 4.640055, 4.393176], [1.720318, 4.628142, 12.299354], [1.731755, 4.636156, 20.186188], [4.632178, 4.097167, 3.514598], [4.626318, 4.089858, 11.425705], [4.607997, 4.106445, 19.289957], [5.180341, 5.578164, 5.935651], [5.186068, 5.574716, 13.839618], [3.530128, 2.669962, 5.933057], [3.531932, 2.668716, 13.839618], [3.519719, 2.727926, 21.737898], [-0.02531, -0.026846, 0.056928], [0.0, 0.0, 7.908353], [0.001419, 0.002984, 15.813957], [2.906, 2.906, 7.908353], [2.906386, 2.906243, 15.815177], [-0.005774, 0.005492, 3.968401], [0.0, 0.0, 11.862529], [-0.007196, -0.010048, 19.765391], [2.901561, 2.907369, 3.936879], [2.906, 2.906, 11.862529], [2.916269, 2.910947, 19.771241], [2.949249, 5.535374, 1.988], [2.96584, 5.554062, 9.885441], [2.963672, 5.548135, 17.78432], [5.781748, 2.665168, 1.999691], [5.75216, 2.648062, 9.885441], [5.758573, 2.654541, 17.773202], [2.842432, 0.264732, 5.932066], [2.84616, 0.257938, 13.839618], [0.056253, 3.16499, 5.933885], [0.05984, 3.163938, 13.839618], [0.059957, 3.146649, 21.893347], [1.210189, 1.70404, 23.34542], [1.198196, 1.717703, 31.342697], [1.19672, 1.718621, 39.358158], [4.084262, 1.161671, 24.134901], [4.104196, 1.188297, 32.179946], [4.10444, 1.185756, 40.191209], [4.062523, 1.096742, 0.368685], [1.730029, 4.636753, 23.382861], [1.707804, 4.623703, 31.342697], [1.70961, 4.624068, 39.356597], [4.608629, 4.095871, 24.191474], [4.613804, 4.094297, 32.179946], [4.615623, 4.092163, 40.192242], [4.68958, 4.025941, 0.378492], [0.573972, 0.191299, 25.757381], [0.584795, 0.195125, 33.763992], [0.584004, 0.189556, 41.772265], [2.32887, 3.08957, 25.75831], [2.321205, 3.101125, 33.763992], [2.325743, 3.097481, 41.775307], [1.204566, 1.711238, 28.179552], [1.198196, 1.717703, 36.185287], [1.207874, 1.699445, 44.186033], [4.106698, 1.183899, 27.34078], [4.104196, 1.188297, 35.348038], [4.111846, 1.184299, 43.362126], [1.712297, 4.620716, 28.172038], [1.707804, 4.623703, 36.185287], [1.702409, 4.612051, 44.184848], [4.620569, 4.086347, 27.3454], [4.613804, 4.094297, 35.348038], [4.616638, 4.089402, 43.365867], [5.240325, 5.562361, 21.738599], [5.22853, 5.615141, 29.761103], [5.227205, 5.616875, 37.769332], [5.241374, 5.627604, 45.788729], [3.49279, 2.707906, 29.762076], [3.490795, 2.710875, 37.769332], [3.485486, 2.708271, 45.788636], [0.010177, -0.011345, 23.759751], [0.0, 0.0, 31.761322], [-0.000197, -0.001641, 39.768917], [2.898137, 2.910098, 23.756228], [2.906, 2.906, 31.761322], [2.907267, 2.904681, 39.772178], [2.922342, 2.887077, 0.046667], [0.000433, -0.001507, 27.758111], [0.0, 0.0, 35.766662], [0.004885, -0.012475, 43.76399], [2.912068, 2.899946, 27.759164], [2.906, 2.906, 35.766662], [2.909131, 2.902238, 43.782591], [2.955111, 5.559926, 25.763482], [2.954974, 5.569827, 33.763992], [2.9557, 5.567119, 41.774785], [5.769722, 2.663669, 25.74097], [5.763026, 2.663827, 33.763992], [5.767477, 2.660324, 41.772245], [2.860129, 0.251834, 21.871826], [2.857273, 0.240668, 29.758338], [2.857026, 0.242173, 37.769332], [2.843238, 0.244324, 45.77836], [0.050567, 3.146942, 29.753919], [0.048974, 3.148173, 37.769332], [0.048377, 3.116348, 45.772125]]}}, "run_times": ["r²SCAN relaxation of a strained layer in the DFT code, 4 runs (20 atoms): 33 to 83 s each on 16 vCPUs (AMD EPYC, Intel Xeon).", "r²SCAN bands and permittivity of a strained layer in the DFT code, 2 runs (20 atoms): 111 to 117 s each on 16 vCPUs (Intel Xeon).", "r²SCAN, HSE06, dielectric-dependent hybrid and spin–orbit levels of a strained layer in the DFT code, 2 runs (20 atoms): 142 to 187 s each on 16 vCPUs (AMD EPYC).", "r²SCAN relaxation of the superlattice (120 atoms): 387 s on 16 vCPUs (Intel Xeon)."]}